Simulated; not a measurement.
{"formula": "BeZnGe2As4", "space_group": "I-42m", "property": "electronic permittivity and Born charges", "method": {"name": "HSE06 perturbation theory, with the ions held, on the structure from r²SCAN", "program": "dft", "known_error": "In our tests of HSE06 on 19 crystals without moments, the electronic permittivity was typically 2% from the measured one, and at worst 35% too low."}, "notes": ["The structure's stability wasn't tested in HSE06."], "caution": "Some of these results are doubtful; see the notes after them.", "structure": {"cell": {"a": 5.536, "c": 10.987}, "sites": [["Be", "2a", 0, 0, 0], ["Zn", "2b", 0, 0, 0.5], ["Ge", "4d", 0, 0.5, 0.25], ["As", "8i", 0.2367, 0.2367, 0.1157]], "relaxed_in": "r²SCAN", "starting_structure": "a calculated one from the Alexandria database"}, "values": {"electronic_permittivity": null, "refractive_index": null, "principal_refractive_indices": null, "birefringence": null, "reflectance_below_the_gap": null, "electronic_polarisability_Å3_per_formula_unit": null, "electronic_permittivity_tensor": null, "born_charges_e": null}, "ground_state": {"method": "r²SCAN", "program": "dft", "energy_above_hull_meV_per_atom": 15, "magnetic_order": "none"}, "notes_on_the_results": {"notes": ["The numbers that follow are only as calculated, and are too unsure to count as results. The response to a field didn't converge with the k-points of our usual mesh, and no finer one was run.", "Electronic permittivity ε∞, with the ions held: 10.98 in the plane of a and b and 10.97 along c, with a mean of 10.98. Well below the gap and above the vibrations, the mean gives a refractive index of 3.313, and the birefringence is 0.002, with the lower index for a field along c.", "Born charges in e, as means over directions: Be +0.94 (principal values +0.83, +0.83 and +1.15), Zn +1.51, Ge +1.87, As −1.55 (principal values −1.69, −1.56 and −1.38).", "Where the gap without exact exchange is narrow or closed, as it is here, HSE06's electronic permittivity can be far off.", "The remaining notes are on the crystal's structure and ground state.", "In r²SCAN, a gap as narrow as this crystal's is often half the real one, or less."]}, "run_times": {"this_property": ["HSE06 single point (8 atoms, 75 k-points): 24 s on 16 vCPUs (AMD EPYC).", "HSE06 DFPT permittivity and Born charges with their ground state (8 atoms, 75 k-points): 10 min on 32 vCPUs (AMD EPYC).", "Together these used 5.5 vCPU-hours."]}}